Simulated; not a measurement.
{"formula": "RbTlIBr", "space_group": "P4/mmm", "property": "spin–orbit splittings at the band edges", "method": {"name": "r²SCAN with spin–orbit coupling", "program": "dft", "known_error": "In our tests on 11 semiconductors with no atom heavier than tellurium, r²SCAN's split-off energies were typically 5% under the measured ones (in Carrier and Wei, arXiv:cond-mat/0403409), while its gaps are usually too narrow, and its spin splittings have had only one test against measurement (Sakano et al., arXiv:1205.3005)."}, "notes": ["The bands, and so the gap, were made self-consistent with spin–orbit coupling, with no atom moved.", "The crystal has an inversion, which with time reversal keeps every level twofold, so no band's spins are split.", "The remaining notes are on the crystal's structure and ground state.", "Without spin–orbit coupling, the gap in r²SCAN+rVV10 of a halide of Tl or Pb is typically about 10% too narrow.", "With spin–orbit coupling a gap in r²SCAN+rVV10 is usually too narrow, so it needn't be nearer the real one than the gap without."], "structure": {"cell": {"a": 4.94, "c": 6.879}, "sites": [["Rb", "1a", 0, 0, 0], ["Tl", "1d", 0.5, 0.5, 0.5], ["I", "1c", 0.5, 0.5, 0], ["Br", "1b", 0, 0, 0.5]], "relaxed_in": "r²SCAN+rVV10", "starting_structure": "a calculated one from the Alexandria database"}, "values": {"r²SCAN_gap_without_the_coupling_eV": 2.84, "r²SCAN_gap_with_the_coupling_eV": 2.43, "valence_top_at": "R", "conduction_bottom_at": "R", "valence_spin_splitting_meV": 0, "valence_spin_splitting_coefficient_α_eV_Å": 0, "conduction_spin_splitting_meV": 0, "conduction_spin_splitting_coefficient_α_eV_Å": 0}, "ground_state": {"method": "r²SCAN+rVV10", "program": "dft", "energy_above_hull_meV_per_atom": 59, "magnetic_order": "none"}, "notes_on_the_results": {"notes": ["Without the coupling, the conduction edge at R has three levels within 1.51 eV. With it, the second pair of levels there lies 1.05 eV higher than the first, and the third 1.97 eV higher. The closest fit to one threefold level has a split-off energy of 1.06 eV. That doesn't count as a value, since levels so far apart may be unrelated, and fit by chance.", "Without the coupling, the valence edge isn't a threefold level that lies clear of the other bands, so it gets no split-off energy."]}, "run_times": {"this_property": ["r²SCAN single point, 2 runs (4 atoms): 7 s (64 k-points) and 9 s (216 k-points) on 4 vCPUs (Intel Xeon).", "r²SCAN single point with band energies, 3 runs (4 atoms, 64 k-points): from 8 s (bands at 19 k-points) to 10 s (bands at 60 k-points) on 4 vCPUs (Intel Xeon), summing to 26 s.", "r²SCAN+SOC single point with band energies (4 atoms, 64 k-points, with a search for the band edges over many further k-points): 8 s on 16 vCPUs (Intel Xeon).", "Together these used 4.9 vCPU-minutes."]}}